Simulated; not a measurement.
{"fragment": "CH3CHC(O)CHCHCHCH", "formula": "C7H8O", "face": "Ni(111)", "about": "Part of a network of reactions for the thermal atomic layer deposition of Ni on itself. The slab was cut from the crystal at rev-vdW-DF2's lattice (a = 3.497 Å), and is 6.1 Å thick, with its lowest 50% of atoms held. It's a magnet in rev-vdW-DF2, with up to 0.7 μB on an atom, and the learned potentials that proposed its structures take no spin. In rev-vdW-DF2's tests of this slab with Cl, CO and an adatom, a finer k-mesh than the energies' moved an energy of adsorption by up to 0.01 eV (0.8%), a wider cell (where the site was the same) by 0.007 eV (0.4%), and more held layers by 0.01 eV (0.6%), where the percentages are of those energies' mean size. r²SCAN+rVV10 makes the clean slab a stronger magnet than rev-vdW-DF2 does (0.81 μB an atom against 0.65), and can stand apart on it: counted from CH₄ and H₂, it puts a C atom 0.48 eV higher, against at most 0.13 on the pure metals without spin.", "method": "Plane-wave PAW DFT. rev-vdW-DF2 made the structures and vibrations, from starts that learned potentials proposed, and r²SCAN+rVV10, optB88-vdW and RPBE are single points on those structures. optB88-vdW is close kin to rev-vdW-DF2, so their agreement shows little, and RPBE has no dispersion, so it binds large fragments too weakly. A star marks what is adsorbed. Each fragment is alone in its cell on a clean face, where a film that grows is crowded and rough. Energies are electronic, with no zero-point energy unless they say so. The slab is Ni64, with its lowest 32 atoms held, in a cell of 0.85 nm² by 22.5 Å, with a dipole correction. Its k-mesh is 2×2 shifted for structures and 3×3 shifted for energies, which are extrapolated from a Gaussian smearing of 0.2 eV. Each energy had a search for lower electronic states. rev-vdW-DF2's also tested for a magnet, and the other methods have spin only where it found one. Free molecules and solids were relaxed in rev-vdW-DF2 too, in cells and meshes of their own, and each method has one cutoff for them and the slab. Atoms count as bonded within 1.22 times the sum of their covalent radii plus 0.1 Å, and hollows of different stacking aren't told apart. Wavenumbers are with the slab held still, so by the reduced mass the stretch of a bond to one of its atoms is too low, by up to about half where that atom is much the lighter.", "search": "The learned potential PET-MAD relaxed 112 starts, which were made by docking it at random sites. It then tried 96 changes to the lowest. Another learned potential relaxed 144 more starts. DFT relaxed 5 of the proposed structures.", "known_errors": ["Against 9 binding energies of H, O and small molecules on Ru, Rh and Ir, derived from measurements, the mean absolute error was 0.33 eV (29% of the mean size) in rev-vdW-DF2, 0.49 (43%) in r²SCAN+rVV10, 0.33 (29%) in optB88-vdW and 0.29 (25%) in RPBE. In rev-vdW-DF2, all of them were too strong. RPBE's error is mostly that of NH₃ and two alkanes, which it binds too weakly or not at all. In rev-vdW-DF2, 7 differences between them of over 0.2 eV (0.61 on average) were 25% off, and 100% had the right sign. So rev-vdW-DF2 missed our pass mark (0.2 eV and 25%, with differences under 50% off and 85% right in sign). Trends between faces are barely tested. No measured case had a halogen, a precursor or a large ligand, or was on Mo or a compound.", "A random 75 early fragments were searched again, about three times as hard and from another seed. In rev-vdW-DF2 that found a state over 0.1 eV lower (3% of a mean formation energy) in 6 of them, by at most 0.8 eV. The larger ones among them had had about 50 to 65 starts on PET-MAD, where later ones have 112."], "first_starts_that_became_something_else_on_PET-MAD": {"cyclo[C(CHCH3)CHCHCHCHO]*": 3, "cyclo[C(O)CH(CH3)CHCHCHCH]*": 2, "CH3CHC(O)CHCHCCH* + H*": 2, "cyclo[C(CHCH3)(O)CHCHCHCH]*": 2, "others": 2}, "formation_energy_eV": {"reaction": "7 CH4(g) + H2O(g) → CH3CHC(O)CHCHCHCH* + 11 H2(g)", "rev-vdW-DF2": 6.26, "r²SCAN+rVV10": 6.81, "optB88-vdW": 6.28, "RPBE": 9.44, "range": "3.18 eV, 44% of their mean size (0.55 eV without RPBE)", "signs": "agree"}, "in_rev-vdW-DF2": {"bonded": "C to 3 Ni; C to 1 Ni (×5); O to 1 Ni", "bonds_to_the_slab_Å": {"C1–Ni(s)": [1.91, 2.03, 2.05], "C3–Ni(s)": [2.04], "C5–Ni(s)": [2.16], "C7–Ni(s)": [1.99], "C9–Ni(s)": [2.16], "O10–Ni(s)": [1.93], "C11–Ni(s)": [2.08]}, "own_bonds_Å": {"C1–C3": 1.43, "C3–C5": 1.45, "C5–C7": 1.43, "C7–C9": 1.47, "C9–O10": 1.32, "C9–C11": 1.44, "C11–C13": 1.5}, "bader_charge_e": -0.99, "bader_charges_e": {"C1": -0.38, "C3": -0.08, "C5": -0.11, "C7": -0.12, "C9": 0.61, "O10": -1.07, "C11": -0.11, "C13": 0.03}, "work_function_eV": {"clean": 5.33, "with_it": 4.39}, "d_band_centre_of_the_bonded_atoms_when_clean_eV": -1.46, "moment_of_the_cell_μB": {"clean": 41.45, "with_it": 39.71}, "largest_move_of_a_slab_atom_Å": 0.18, "wavenumbers_cm-1": "75 94 129 159 198 224 268 282 303 326 353 386 413 446 460 584 621 667 685 813 820 842 867 887 952 975 1019 1042 1077 1141 1153 1201 1245 1304 1347 1363 1377 1400 1412 1436 2661 2897 2962 2979 2999 3009 3012 3020", "poses_and_their_eV_above_it_on_the_structures_mesh": [["C to 3 Ni; C to 1 Ni (×5); O to 1 Ni", 0.0], ["C to 3 Ni; C to 1 Ni (×5); O to 1 Ni", 0.02], ["C to 3 Ni (×2); C to 1 Ni (×3); O to 1 Ni", 0.07], ["C to 3 Ni; C to 1 Ni (×5); O to 2 Ni", 0.11]], "structure_Å": "C1 0.00 0.00 1.43; H2 -0.10 -1.01 1.92; C3 0.95 0.85 2.06; H4 1.67 0.42 2.77; C5 0.93 2.29 1.96; H6 1.84 2.82 2.27; C7 -0.27 3.06 1.97; H8 -1.21 2.58 2.30; C9 -0.19 4.52 2.03; O10 1.00 5.09 1.98; C11 -1.38 5.29 2.22; H12 -2.27 4.71 2.51; C13 -1.29 6.66 2.84; H14 -1.24 6.57 3.94; H15 -0.38 7.20 2.52; H16 -2.17 7.28 2.60; Ni(s) 0.10 -1.48 0.04; Ni(s) -1.17 0.65 0.07; Ni(s) 1.40 0.66 0.08; Ni(s) 0.10 2.81 0.03; Ni(s) -1.18 5.00 0.17; Ni(s) 1.39 5.02 0.10"}, "run_times": ["a search for a fragment's poses with the learned potential PET-MAD (80 atoms): 814 s on 16 vCPUs (AMD EPYC).", "relaxations with a learned potential, and not DFT (80 atoms): 21 s on one shared H100.", "rev-vdW-DF2 relaxation of a slab, 6 runs (64 to 80 atoms): 78 to 278 s each on 16 vCPUs (AMD EPYC, Intel Xeon).", "rev-vdW-DF2 single point on a slab, with a search for lower electronic states, 3 runs (64 to 80 atoms): 145 to 168 s each on 16 vCPUs (AMD EPYC, Intel Xeon).", "r²SCAN+rVV10 single point on a slab, with a search for lower electronic states, 2 runs (64 to 80 atoms): 550 to 978 s each on 16 vCPUs (Intel Xeon).", "optB88-vdW single point on a slab, with a search for lower electronic states, 2 runs (64 to 80 atoms): 158 to 611 s each on 16 vCPUs (AMD EPYC).", "RPBE single point on a slab, with a search for lower electronic states, 2 runs (64 to 80 atoms): 309 to 316 s each on 16 vCPUs (Intel Xeon).", "rev-vdW-DF2 force constants of an adsorbate by finite differences in the DFT code, 3 runs (80 atoms): 531 to 2,214 s each on 16 vCPUs (AMD EPYC, Intel Xeon)."]}